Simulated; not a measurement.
{"guest": "P", "face": "RuAl(100)", "about": "P in place of Ru, from the face inwards. That bears on whether it gathers at the face of a growing film of RuAl, or is buried in it. The face was cut from the crystal with a = 2.99 Å, with Al outermost.", "method": "Plane-wave PAW DFT in VASP 6.6.1, with its usual datasets at 450 eV. rev-vdW-DF2 made the structures, from the proposals of the learned potential PET-MAD. RPBE, BEEF-vdW and r²SCAN+rVV10 are single points on those, with all lengths scaled to each one's own lattice. The face is an ideal one, in a small cell with no other defect, and energies are electronic unless they say otherwise. The slab is Al40Ru32, 11.8 Å thick with its lowest 24 atoms held, in a cell of 0.72 nm² by 25.5 Å. Its k-mesh is 3×3 for structures and 4×4 shifted for energies, which are extrapolated from a Gaussian smearing of 0.2 eV, and have a dipole correction. The slab's runs have no spin, and each state was tested for a magnet from one start in rev-vdW-DF2. Against rev-vdW-DF2's, lengths are +1.0% in RPBE, +0.6% in BEEF-vdW, -0.4% in r²SCAN+rVV10. The guest is counted from PH3 less 3/2 H2, in the gas, and the atom that it replaces from solid Ru, which needn't be in equilibrium with this compound.", "search": "One Ru atom was replaced in each of 2 of its planes. At each site, PET-MAD relaxed 32 starts up to 1.5 Å off the site, and DFT the lowest one or two that stayed within 2.4 Å of it and left the other atoms on theirs. Any structure in which whole planes of the film had slid was set aside, even if lower, since these values are for the unfaulted film. The guest may be lower between the atoms, on top of the face, or where a neighbour has filled the site, none of which is sought here, and nor is any barrier.", "known_errors": ["Our check against measurements, mostly quoted ones, had only lone atoms in pure metals, with no halogen and only two on a lattice site. It added the interstitials' zero-point energies. For the deepest H's energy against the enthalpy of solution in the bulk, in 14 cases (H), rev-vdW-DF2 was off by a mean 0.11 eV (24% of their mean size), and by 21% in the changes between them, which met our mark. The first figure is 42% in RPBE, 52% in BEEF-vdW and 23% in r²SCAN+rVV10. For the face's state against the deepest, beside the enthalpy of segregation, in 15 cases (C, S, Si and H), rev-vdW-DF2 was off by a mean 0.29 eV (23% of their mean size), and by 56% in the changes between them, which missed our mark. The first figure is 25% in RPBE, 25% in BEEF-vdW and 30% in r²SCAN+rVV10. Those on a lattice site were off by 0.70 eV (50%) and 0.75 eV (79%), against measurements that we had marked beforehand as weak.", "In random samples, the differences between a case's states and tops moved by a mean 0.01 eV (1% of their mean size) and at most 0.10 eV, in 174 cases, with two more k-points each way in rev-vdW-DF2. Lone atoms' formation energies then moved by a mean 0.01 eV (1% of their mean size) and at most 0.14 eV, in 171 cases. The Bader charges' grid wasn't tested.", "Our DFT code, a second code with its own datasets, differed on the energies between states and tops by a mean 0.02 eV (1% of their mean size) and at most 0.14 eV, in 122 cases, and in r²SCAN+rVV10 by a mean 0.02 eV (1% of their mean size) and at most 0.15 eV, in 122 cases. It didn't repeat the formation energies.", "On lattice sites, a larger slab moved those differences in rev-vdW-DF2 by a mean 0.11 eV (13% of their mean size) and at most 0.53 eV, in 18 cases, and the formation energies by a mean 0.09 eV (5% of their mean size) and at most 0.59 eV, in 20 cases.", "Between the atoms, a larger slab moved those differences in rev-vdW-DF2 by a mean 0.08 eV (4% of their mean size) and at most 0.37 eV, in 9 cases, and the formation energies by a mean 0.05 eV (4% of their mean size) and at most 0.20 eV, in 9 cases.", "With three times the starts, on the same potential, 1 of 119 states and 1 of 15 tops were new or over 0.05 eV lower."], "sites": [{"site_under_the_outermost_atoms_Å": 1.3, "the_guest_lies": "in the site", "formation_energy_eV": {"rev-vdW-DF2": 1.14, "RPBE": 1.71, "BEEF-vdW": 1.47, "r²SCAN+rVV10": 1.63, "range": "0.57 eV, 38% of their mean size", "signs": "agree"}, "energy_over_that_at_4.3_Å_eV": {"rev-vdW-DF2": 0.48, "RPBE": 0.51, "BEEF-vdW": 0.52, "r²SCAN+rVV10": 0.76, "range": "0.28 eV, 49% of their mean size", "signs": "agree"}, "in_rev-vdW-DF2": {"move_off_the_site_Å": 0.54, "height_over_the_clean_face's_outermost_atoms_Å": -1.66, "nearest_neighbours_Å": {"Al": [2.4, 2.59, 2.6, 2.63, 2.73, 2.73, 2.79, 2.84], "Ru": [2.48, 2.61, 2.62]}, "bader_charge_e": -1.23, "largest_move_of_a_film_atom_Å": 0.29, "it_and_its_neighbours_Å": "P 0.00 0.00 -1.66; Al 0.00 2.03 -2.94; Ru 0.00 -0.31 -4.12; Al -2.26 -0.41 -2.86; Al 2.27 -0.41 -2.86; Ru -1.99 1.64 -1.26; Ru 1.99 1.65 -1.26; Al 0.00 1.83 0.22; Al -2.05 -0.43 0.08; Al 2.05 -0.43 0.08; Al 0.00 -2.53 -2.83; Al 0.00 -2.31 -0.01"}}, {"site_under_the_outermost_atoms_Å": 4.3, "the_guest_lies": "in the site", "formation_energy_eV": {"rev-vdW-DF2": 0.65, "RPBE": 1.2, "BEEF-vdW": 0.95, "r²SCAN+rVV10": 0.87, "range": "0.55 eV, 60% of their mean size", "signs": "agree"}, "in_rev-vdW-DF2": {"move_off_the_site_Å": 0.33, "height_over_the_clean_face's_outermost_atoms_Å": -4.63, "nearest_neighbours_Å": {"Ru": [2.5, 2.9, 2.92, 2.92, 2.93], "Al": [2.57, 2.57, 2.58, 2.58, 2.86, 2.86, 2.87, 2.88]}, "bader_charge_e": -1.13, "largest_move_of_a_film_atom_Å": 0.17, "it_and_its_neighbours_Å": "P 0.00 0.00 -4.63; Ru -0.01 0.01 -7.13; Al -0.01 -2.26 -5.86; Al 2.26 0.01 -5.85; Al -2.27 0.01 -5.85; Al -0.01 2.27 -5.85; Al -0.01 -2.13 -2.72; Al 2.13 0.01 -2.72; Al -2.14 0.01 -2.72; Al -0.01 2.15 -2.72; Ru 2.04 -2.04 -4.28; Ru -2.06 -2.04 -4.28; Ru 2.04 2.06 -4.28; Ru -2.06 2.06 -4.28"}}], "doubts": ["Some of these results are doubtful; see the notes after them."], "notes_on_the_results": {"doubts": ["The state at 1.3 Å may be a magnet, as its test with spin gave no usable energy.", "The state at 1.3 Å isn't the lowest that was found. A structure with the guest over 2.4 Å from the site lies 1.01 eV lower, in rev-vdW-DF2 on the structures' mesh, and such structures weren't sought for themselves."]}, "run_times": ["rev-vdW-DF2 single points on a crystal at several volumes in VASP, 2 runs (2 atoms): 370 to 379 s each on 16 vCPUs (AMD EPYC).", "RPBE single points on a crystal at several volumes in VASP, 2 runs (2 atoms): 29 to 45 s each on 16 vCPUs (AMD EPYC).", "BEEF-vdW single points on a crystal at several volumes in VASP, 2 runs (2 atoms): 378 to 384 s each on 16 vCPUs (AMD EPYC).", "r²SCAN+rVV10 single points on a crystal at several volumes in VASP, 2 runs (2 atoms): 96 to 132 s each on 16 vCPUs (AMD EPYC).", "a search with the learned potential PET-MAD, 3 runs (72 atoms): 42 to 60 s each on 16 vCPUs (AMD EPYC, Intel Xeon).", "rev-vdW-DF2 relaxation of a slab in VASP, with the learned potential PET-MAD choosing the steps, 5 runs (72 atoms): 899 to 1,451 s each on 16 vCPUs (AMD EPYC, Intel Xeon).", "rev-vdW-DF2 single point on a slab in VASP, with Bader's charges by critic2, 3 runs (72 atoms): 623 to 862 s each on 16 vCPUs (AMD EPYC).", "RPBE, BEEF-vdW and r²SCAN+rVV10 single points on a slab in VASP, 3 runs (72 atoms): 2,734 to 3,873 s each on 16 vCPUs (AMD EPYC, Intel Xeon).", "rev-vdW-DF2 test for spin in VASP, 3 runs (72 atoms): 2,073 to 5,519 s each on 16 vCPUs (AMD EPYC, Intel Xeon).", "rev-vdW-DF2 relaxation of a molecule, and its single points in four functionals, in VASP, 2 runs (2 to 4 atoms): 132 to 197 s each on 16 vCPUs (AMD EPYC)."]}